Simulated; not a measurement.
{"material": "amorphous Hf₁O₁.₂₂N₀.₅₂ on 4H-SiC", "family": "amorphous insulators on GaN and silicon carbide", "design": {"channel": "4H-SiC", "host": "Hf", "guest": "Hf", "share": 0.2, "nitrogen": 0.3}, "what": "one periodic stack of partly crystallised Hf₁O₁.₂₂N₀.₅₂ and 4H-SiC(0001), with two interfaces", "formula": "Hf36C120H24N22O51Si120", "method": "Quenched from the melt with the learned potential PET-MAD, and partly relaxed in r²SCAN with the channel's inner planes held. The barriers use this stack's line-up, HSE06 edges for the channel, and dielectric-dependent PBE0 edges for the vibrating glass. The channel is two mirrored halves, whose backs are capped with hydrogen and face each other across a gap.", "check_against_measurements": {"summary": "Barriers for holes were compared with 18 photoemission values from three groups, mostly of simple oxides on GaN. A change of insulator within one group's values was 0.63 eV off, against 1.03 eV for predicting no change, but among the metal oxides alone it was hardly better than predicting no change. Barriers for electrons failed the same check (1.6 eV off, no better than no change), and oxynitrides, the interface's own dipole and the other properties are unchecked.", "properties": {"barrier for holes": {"bar": "missed, with an error in a change of 0.63 eV, where 0.5 was allowed and predicting no change gives 1.03", "least_change_taken_as_resolved": "0.65 eV"}}, "failed": {"barrier for electrons": "an error in a change of 1.63 eV, against a bar of 0.50 and 1.60 for predicting no change"}}, "known_limit": "Against 12 measured cases on GaN and SiC, ten of this method's conduction edges were within about 0.8 eV, as often high as low. MgO's was about 3 eV too low, and that of an oxide of Al and Ti 1.5 eV too high. So a change in the barrier for electrons between insulators was no better than predicting none.", "caveats": ["By our own rule, a cell is partly crystallised if its cations' strongest Bragg peak is over half a perfect crystal's. Glassy ones have 0.15 to 0.4 of it, and some lie between.", "The hybrid's gaps of these glasses can miss those of real films by about 2 eV either way. Silica's is 9.9 eV against a measured 8.9 (Afanas'ev and Stesmans, 2000), and MgO's barriers on GaN are 2.3 eV for holes and 0.1 for electrons, against a measured 1.2 and 2.8 (Supardan and colleagues, 2019)."], "against_photoemission": "This very pair wasn't compared. In the check's HfO₂ on 4H-SiC, the insulator's conduction edge over the channel's valence edge is 0.23 eV above one group's measured value, and the barrier for holes is 0.57 eV above one group's measured value. Nitrogen moves the valence edge, and this design may miss by another amount.", "quench_ps": 13.8, "partly_crystallised": true, "strongest_bragg_peak_of_the_cations": 0.571, "barriers_ev": {"electrons": -0.033, "holes": 1.207}, "r2scan_gap_at_one_k_point_ev": 2.295, "largest_force_left_ev_angstrom": 0.062, "structure_from_learned_potential": {"lattice_angstrom": [[9.228, 5.328, 0.0], [-9.228, 5.328, 0.0], [0.0, 0.0, 43.691]], "sites_fractional": [["Si", 0.0018, 0.5006, 0.6262], ["Si", 0.1698, 0.834, 0.629], ["Si", 0.0006, 0.9994, 0.6297], ["Si", 0.1671, 0.3343, 0.6275], ["Si", 0.3363, 0.6649, 0.6286], ["Si", 0.3374, 0.1667, 0.6271], ["Si", 0.5054, 0.4975, 0.6262], ["Si", 0.6662, 0.8326, 0.6272], ["Si", 0.5009, 0.9996, 0.6267], ["Si", 0.671, 0.3331, 0.626], ["Si", 0.8382, 0.6676, 0.6284], ["Si", 0.8344, 0.1666, 0.6281], ["C", 0.1703, 0.6671, 0.6137], ["C", 0.3345, 0.9998, 0.6132], ["C", 0.1684, 0.1668, 0.6143], ["C", 0.3361, 0.4986, 0.6135], ["C", 0.5, 0.832, 0.6132], ["C", 0.5024, 0.3313, 0.6122], ["C", 0.6699, 0.6671, 0.6132], ["C", 0.8346, 0.9996, 0.6137], ["C", 0.6683, 0.1652, 0.6125], ["C", 0.8363, 0.5013, 0.6126], ["C", 0.0036, 0.835, 0.6137], ["C", 0.0013, 0.3334, 0.6129], ["Si", 0.1674, 0.667, 0.57], ["Si", 0.3331, 0.9999, 0.5698], ["Si", 0.1666, 0.1664, 0.5702], ["Si", 0.3335, 0.4997, 0.5698], ["Si", 0.4998, 0.833, 0.5698], ["Si", 0.5001, 0.3327, 0.5692], ["Si", 0.6676, 0.667, 0.5698], ["Si", 0.8336, 0.9997, 0.5702], ["Si", 0.667, 0.1662, 0.5695], ["Si", 0.834, 0.5007, 0.5695], ["Si", 0.0006, 0.8338, 0.5704], ["Si", 0.0001, 0.3332, 0.5696], ["C", 0.1667, 0.5, 0.5553], ["C", 0.3333, 0.8333, 0.5553], ["C", 0.1667, 1.0, 0.5553], ["C", 0.3333, 0.3333, 0.5553], ["C", 0.5, 0.6667, 0.5553], ["C", 0.5, 0.1667, 0.5553], ["C", 0.6667, 0.5, 0.5553], ["C", 0.8333, 0.8333, 0.5553], ["C", 0.6667, 1.0, 0.5553], ["C", 0.8333, 0.3333, 0.5553], ["C", 0.0, 0.6667, 0.5553], ["C", 0.0, 0.1667, 0.5553], ["Si", 0.1667, 0.5, 0.512], ["Si", 0.3333, 0.8333, 0.512], ["Si", 0.1667, 1.0, 0.512], ["Si", 0.3333, 0.3333, 0.512], ["Si", 0.5, 0.6667, 0.512], ["Si", 0.5, 0.1667, 0.512], ["Si", 0.6667, 0.5, 0.512], ["Si", 0.8333, 0.8333, 0.512], ["Si", 0.6667, 1.0, 0.512], ["Si", 0.8333, 0.3333, 0.512], ["Si", 0.0, 0.6667, 0.512], ["Si", 0.0, 0.1667, 0.512], ["C", 0.1667, 0.6667, 0.4975], ["C", 0.3333, 0.0, 0.4975], ["C", 0.1667, 0.1667, 0.4975], ["C", 0.3333, 0.5, 0.4975], ["C", 0.5, 0.8333, 0.4975], ["C", 0.5, 0.3333, 0.4975], ["C", 0.6667, 0.6667, 0.4975], ["C", 0.8333, 0.0, 0.4975], ["C", 0.6667, 0.1667, 0.4975], ["C", 0.8333, 0.5, 0.4975], ["C", 0.0, 0.8333, 0.4975], ["C", 0.0, 0.3333, 0.4975], ["Si", 0.1667, 0.6667, 0.4543], ["Si", 0.3333, 0.0, 0.4543], ["Si", 0.1667, 0.1667, 0.4543], ["Si", 0.3333, 0.5, 0.4543], ["Si", 0.5, 0.8333, 0.4543], ["Si", 0.5, 0.3333, 0.4543], ["Si", 0.6667, 0.6667, 0.4543], ["Si", 0.8333, 0.0, 0.4543], ["Si", 0.6667, 0.1667, 0.4543], ["Si", 0.8333, 0.5, 0.4543], ["Si", 0.0, 0.8333, 0.4543], ["Si", 0.0, 0.3333, 0.4543], ["C", 1.0, 0.5, 0.4401], ["C", 0.1667, 0.8333, 0.4401], ["C", 0.0, 0.0, 0.4401], ["C", 0.1667, 0.3333, 0.4401], ["C", 0.3333, 0.6667, 0.4401], ["C", 0.3333, 0.1667, 0.4401], ["C", 0.5, 0.5, 0.4401], ["C", 0.6667, 0.8333, 0.4401], ["C", 0.5, 1.0, 0.4401], ["C", 0.6667, 0.3333, 0.4401], ["C", 0.8333, 0.6667, 0.4401], ["C", 0.8333, 0.1667, 0.4401], ["Si", 1.0, 0.5, 0.3967], ["Si", 0.1667, 0.8333, 0.3967], ["Si", 0.0, 0.0, 0.3967], ["Si", 0.1667, 0.3333, 0.3967], ["Si", 0.3333, 0.6667, 0.3967], ["Si", 0.3333, 0.1667, 0.3967], ["Si", 0.5, 0.5, 0.3967], ["Si", 0.6667, 0.8333, 0.3967], ["Si", 0.5, 1.0, 0.3967], ["Si", 0.6667, 0.3333, 0.3967], ["Si", 0.8333, 0.6667, 0.3967], ["Si", 0.8333, 0.1667, 0.3967], ["C", 0.1667, 0.6667, 0.3823], ["C", 0.3333, 0.0, 0.3823], ["C", 0.1667, 0.1667, 0.3823], ["C", 0.3333, 0.5, 0.3823], ["C", 0.5, 0.8333, 0.3823], ["C", 0.5, 0.3333, 0.3823], ["C", 0.6667, 0.6667, 0.3823], ["C", 0.8333, 0.0, 0.3823], ["C", 0.6667, 0.1667, 0.3823], ["C", 0.8333, 0.5, 0.3823], ["C", 0.0, 0.8333, 0.3823], ["C", 0.0, 0.3333, 0.3823], ["H", 0.1667, 0.6667, 0.3578], ["H", 0.3333, 0.0, 0.3578], ["H", 0.1667, 0.1667, 0.3578], ["H", 0.3333, 0.5, 0.3578], ["H", 0.5, 0.8333, 0.3578], ["H", 0.5, 0.3333, 0.3578], ["H", 0.6667, 0.6667, 0.3578], ["H", 0.8333, 0.0, 0.3578], ["H", 0.6667, 0.1667, 0.3578], ["H", 0.8333, 0.5, 0.3578], ["H", 0.0, 0.8333, 0.3578], ["H", 0.0, 0.3333, 0.3578], ["Si", 0.9959, 0.5051, 0.9996], ["Si", 0.1629, 0.8345, 0.9995], ["Si", 0.9988, 0.0026, 0.0], ["Si", 0.1624, 0.3348, 0.0004], ["Si", 0.33, 0.6699, 0.9994], ["Si", 0.3299, 0.1704, 0.0011], ["Si", 0.4974, 0.5014, 0.0007], ["Si", 0.6631, 0.8376, 0.9998], ["Si", 0.4976, 0.0066, 0.9989], ["Si", 0.6657, 0.3387, 0.0006], ["Si", 0.8289, 0.6698, 0.0003], ["Si", 0.8313, 0.1681, 0.9992], ["C", 0.1647, 0.6695, 0.0144], ["C", 0.3298, 0.0017, 0.0139], ["C", 0.1638, 0.1697, 0.0147], ["C", 0.3299, 0.5018, 0.014], ["C", 0.497, 0.8378, 0.0137], ["C", 0.4981, 0.3358, 0.0151], ["C", 0.6632, 0.6707, 0.0142], ["C", 0.831, 0.0018, 0.0139], ["C", 0.6659, 0.1697, 0.0137], ["C", 0.8307, 0.504, 0.0147], ["C", 0.998, 0.8358, 0.014], ["C", 0.9964, 0.3359, 0.0137], ["Si", 0.1665, 0.6673, 0.0575], ["Si", 0.3328, 0.9998, 0.0574], ["Si", 0.1662, 0.1673, 0.0578], ["Si", 0.3325, 0.5002, 0.0575], ["Si", 0.4994, 0.8343, 0.0573], ["Si", 0.4998, 0.3339, 0.0579], ["Si", 0.6662, 0.6675, 0.0576], ["Si", 0.8327, 0.0001, 0.0574], ["Si", 0.6666, 0.1669, 0.0573], ["Si", 0.8331, 0.5007, 0.0577], ["Si", 0.9999, 0.8336, 0.0574], ["Si", 0.9992, 0.3336, 0.0573], ["C", 0.1667, 0.5, 0.0719], ["C", 0.3333, 0.8333, 0.0719], ["C", 0.1667, 1.0, 0.0719], ["C", 0.3333, 0.3333, 0.0719], ["C", 0.5, 0.6667, 0.0719], ["C", 0.5, 0.1667, 0.0719], ["C", 0.6667, 0.5, 0.0719], ["C", 0.8333, 0.8333, 0.0719], ["C", 0.6667, 1.0, 0.0719], ["C", 0.8333, 0.3333, 0.0719], ["C", 0.0, 0.6667, 0.0719], ["C", 0.0, 0.1667, 0.0719], ["Si", 0.1667, 0.5, 0.1153], ["Si", 0.3333, 0.8333, 0.1153], ["Si", 0.1667, 1.0, 0.1153], ["Si", 0.3333, 0.3333, 0.1153], ["Si", 0.5, 0.6667, 0.1153], ["Si", 0.5, 0.1667, 0.1153], ["Si", 0.6667, 0.5, 0.1153], ["Si", 0.8333, 0.8333, 0.1153], ["Si", 0.6667, 1.0, 0.1153], ["Si", 0.8333, 0.3333, 0.1153], ["Si", 0.0, 0.6667, 0.1153], ["Si", 0.0, 0.1667, 0.1153], ["C", 0.1667, 0.6667, 0.1297], ["C", 0.3333, 0.0, 0.1297], ["C", 0.1667, 0.1667, 0.1297], ["C", 0.3333, 0.5, 0.1297], ["C", 0.5, 0.8333, 0.1297], ["C", 0.5, 0.3333, 0.1297], ["C", 0.6667, 0.6667, 0.1297], ["C", 0.8333, 0.0, 0.1297], ["C", 0.6667, 0.1667, 0.1297], ["C", 0.8333, 0.5, 0.1297], ["C", 0.0, 0.8333, 0.1297], ["C", 0.0, 0.3333, 0.1297], ["Si", 0.1667, 0.6667, 0.1729], ["Si", 0.3333, 0.0, 0.1729], ["Si", 0.1667, 0.1667, 0.1729], ["Si", 0.3333, 0.5, 0.1729], ["Si", 0.5, 0.8333, 0.1729], ["Si", 0.5, 0.3333, 0.1729], ["Si", 0.6667, 0.6667, 0.1729], ["Si", 0.8333, 0.0, 0.1729], ["Si", 0.6667, 0.1667, 0.1729], ["Si", 0.8333, 0.5, 0.1729], ["Si", 0.0, 0.8333, 0.1729], ["Si", 0.0, 0.3333, 0.1729], ["C", 1.0, 0.5, 0.1872], ["C", 0.1667, 0.8333, 0.1872], ["C", 0.0, 0.0, 0.1872], ["C", 0.1667, 0.3333, 0.1872], ["C", 0.3333, 0.6667, 0.1872], ["C", 0.3333, 0.1667, 0.1872], ["C", 0.5, 0.5, 0.1872], ["C", 0.6667, 0.8333, 0.1872], ["C", 0.5, 1.0, 0.1872], ["C", 0.6667, 0.3333, 0.1872], ["C", 0.8333, 0.6667, 0.1872], ["C", 0.8333, 0.1667, 0.1872], ["Si", 1.0, 0.5, 0.2305], ["Si", 0.1667, 0.8333, 0.2305], ["Si", 0.0, 0.0, 0.2305], ["Si", 0.1667, 0.3333, 0.2305], ["Si", 0.3333, 0.6667, 0.2305], ["Si", 0.3333, 0.1667, 0.2305], ["Si", 0.5, 0.5, 0.2305], ["Si", 0.6667, 0.8333, 0.2305], ["Si", 0.5, 1.0, 0.2305], ["Si", 0.6667, 0.3333, 0.2305], ["Si", 0.8333, 0.6667, 0.2305], ["Si", 0.8333, 0.1667, 0.2305], ["C", 0.1667, 0.6667, 0.2449], ["C", 0.3333, 0.0, 0.2449], ["C", 0.1667, 0.1667, 0.2449], ["C", 0.3333, 0.5, 0.2449], ["C", 0.5, 0.8333, 0.2449], ["C", 0.5, 0.3333, 0.2449], ["C", 0.6667, 0.6667, 0.2449], ["C", 0.8333, 0.0, 0.2449], ["C", 0.6667, 0.1667, 0.2449], ["C", 0.8333, 0.5, 0.2449], ["C", 0.0, 0.8333, 0.2449], ["C", 0.0, 0.3333, 0.2449], ["H", 0.1667, 0.6667, 0.2694], ["H", 0.3333, 0.0, 0.2694], ["H", 0.1667, 0.1667, 0.2694], ["H", 0.3333, 0.5, 0.2694], ["H", 0.5, 0.8333, 0.2694], ["H", 0.5, 0.3333, 0.2694], ["H", 0.6667, 0.6667, 0.2694], ["H", 0.8333, 0.0, 0.2694], ["H", 0.6667, 0.1667, 0.2694], ["H", 0.8333, 0.5, 0.2694], ["H", 0.0, 0.8333, 0.2694], ["H", 0.0, 0.3333, 0.2694], ["N", 0.3606, 0.5852, 0.7391], ["N", 0.831, 0.012, 0.9069], ["Hf", 0.8135, 0.8561, 0.8088], ["Hf", 0.3322, 0.957, 0.7011], ["N", 0.7664, 0.4771, 0.7898], ["Hf", 0.8438, 0.3401, 0.8814], ["O", 0.148, 0.3319, 0.9617], ["Hf", 0.6116, 0.4829, 0.8183], ["O", 0.4133, 0.4003, 0.7895], ["O", 0.411, 0.7753, 0.7846], ["O", 0.999, 0.3359, 0.9075], ["Hf", 0.5717, 0.8008, 0.7503], ["N", 0.6841, 0.4332, 0.7301], ["O", 0.0029, 0.5014, 0.6648], ["O", 0.8768, 0.2509, 0.7836], ["N", 0.9987, 0.5193, 0.9607], ["O", 0.3453, 0.1705, 0.6659], ["N", 0.1815, 0.4549, 0.7856], ["N", 0.4962, 0.0191, 0.9587], ["Hf", 0.3075, 0.8755, 0.809], ["O", 0.5876, 0.1371, 0.7855], ["N", 0.4892, 0.8358, 0.9076], ["N", 0.9869, 0.498, 0.8443], ["O", 0.636, 0.6876, 0.8981], ["O", 0.3328, 0.0111, 0.9025], ["Hf", 0.9893, 0.3352, 0.6937], ["O", 0.4667, 0.5272, 0.8459], ["Hf", 0.1892, 0.6179, 0.7542], ["Hf", 0.6671, 0.0159, 0.9294], ["Hf", 0.502, 0.6569, 0.9361], ["O", 0.3119, 0.1665, 0.8525], ["N", 0.679, 0.8687, 0.8446], ["N", 0.8496, 0.6748, 0.6676], ["Hf", 0.9074, 0.1212, 0.7536], ["O", 0.6447, 0.1805, 0.9033], ["O", 0.1935, 0.7918, 0.7289], ["O", 0.9891, 0.8354, 0.9021], ["Hf", 0.0151, 0.6705, 0.6929], ["Hf", 0.0162, 0.3437, 0.8215], ["O", 0.6499, 0.84, 0.9613], ["O", 0.7241, 0.9607, 0.7833], ["O", 0.1585, 0.8274, 0.9612], ["Hf", 0.4903, 0.1674, 0.8679], ["O", 0.5337, 0.1482, 0.7133], ["Hf", 0.822, 0.8251, 0.6909], ["Hf", 0.494, 0.2138, 0.9373], ["O", 0.7687, 0.9679, 0.7234], ["N", 0.8269, 0.2047, 0.8456], ["Hf", 0.0084, 0.1475, 0.9312], ["Hf", 0.946, 0.6348, 0.8139], ["Hf", 0.3085, 0.345, 0.8767], ["Hf", 0.8232, 0.8555, 0.8809], ["Hf", 0.3924, 0.5806, 0.8041], ["O", 0.3477, 0.6544, 0.666], ["Hf", 0.1466, 0.9812, 0.8725], ["Hf", 0.5461, 0.3325, 0.6957], ["Hf", 0.7196, 0.3016, 0.7601], ["O", 0.4823, 0.0044, 0.8408], ["Hf", 0.1621, 0.6534, 0.865], ["N", 0.0835, 0.2489, 0.726], ["Hf", 0.4484, 0.5887, 0.6952], ["O", 0.3329, 0.1779, 0.9637], ["O", 0.4984, 0.9991, 0.6645], ["N", 0.6366, 0.6872, 0.7209], ["O", 0.3771, 0.3699, 0.7118], ["O", 0.632, 0.3461, 0.8478], ["O", 0.8269, 0.6724, 0.9629], ["N", 0.3308, 0.6702, 0.9594], ["N", 0.1574, 0.8193, 0.847], ["O", 0.9992, 0.0258, 0.7763], ["O", 0.3324, 0.6794, 0.8409], ["Hf", 0.5083, 0.7295, 0.869], ["O", 0.9754, 0.9535, 0.8468], ["O", 0.6725, 0.3361, 0.6631], ["O", 0.4858, 0.884, 0.7201], ["O", 0.7879, 0.668, 0.8367], ["O", 0.1671, 0.3471, 0.848], ["O", 0.9284, 0.7638, 0.7254], ["O", 0.0292, 0.5115, 0.7232], ["O", 0.8531, 0.5133, 0.9013], ["O", 0.8307, 0.1537, 0.961], ["O", 0.4677, 0.3099, 0.9002], ["O", 0.1576, 0.3347, 0.666], ["O", 0.1555, 0.6726, 0.9105], ["Hf", 0.332, 0.8569, 0.9328], ["Hf", 0.6624, 0.0601, 0.6971], ["N", 0.6219, 0.6715, 0.7873], ["O", 0.6596, 0.8273, 0.6654], ["O", 0.1555, 0.1642, 0.8997], ["N", 0.179, 0.8298, 0.6683], ["Hf", 0.7435, 0.6204, 0.752], ["Hf", 0.1447, 0.4961, 0.9371], ["Hf", 0.956, 0.6588, 0.933], ["O", 0.6569, 0.34, 0.9632], ["O", 0.0058, 0.0161, 0.9629], ["O", 0.4977, 0.5081, 0.9632], ["N", 0.8324, 0.1746, 0.6673], ["N", 0.2214, 0.0518, 0.7237], ["Hf", 0.6741, 0.064, 0.8181], ["O", 0.2693, 0.0099, 0.7885], ["O", 0.5133, 0.4874, 0.6641], ["O", 0.3332, 0.5184, 0.904], ["Hf", 0.1103, 0.9093, 0.7586], ["Hf", 0.2782, 0.3711, 0.7527], ["Hf", 0.1726, 0.1604, 0.6928], ["N", 0.1248, 0.7127, 0.7869], ["N", 0.9993, 0.0028, 0.6695], ["O", 0.9125, 0.7677, 0.7836], ["O", 0.8095, 0.2289, 0.726]]}, "structure_after_r2scan": {"lattice_angstrom": [[9.228, 5.328, 0.0], [-9.228, 5.328, 0.0], [0.0, 0.0, 43.691]], "sites_fractional": [["Si", 0.002, 0.499, 0.626], ["Si", 0.1699, 0.8322, 0.6287], ["Si", 0.0006, 0.9978, 0.6294], ["Si", 0.1676, 0.3333, 0.6273], ["Si", 0.3371, 0.6635, 0.6284], ["Si", 0.3382, 0.1656, 0.6269], ["Si", 0.5053, 0.4961, 0.6261], ["Si", 0.667, 0.8318, 0.6271], ["Si", 0.5012, 0.9981, 0.6266], ["Si", 0.6709, 0.3321, 0.6257], ["Si", 0.8386, 0.6661, 0.6282], ["Si", 0.8342, 0.1651, 0.628], ["C", 0.1705, 0.6655, 0.6136], ["C", 0.335, 0.9987, 0.6131], ["C", 0.1691, 0.1661, 0.6143], ["C", 0.3364, 0.4974, 0.6133], ["C", 0.5007, 0.8312, 0.6131], ["C", 0.5027, 0.3305, 0.612], ["C", 0.6699, 0.6659, 0.6133], ["C", 0.8348, 0.9984, 0.6135], ["C", 0.6681, 0.1641, 0.6125], ["C", 0.8365, 0.4998, 0.6124], ["C", 0.0039, 0.8338, 0.6135], ["C", 0.0016, 0.3321, 0.6129], ["Si", 0.1675, 0.6667, 0.57], ["Si", 0.3332, 0.9996, 0.5698], ["Si", 0.1668, 0.1662, 0.5702], ["Si", 0.3336, 0.4995, 0.5698], ["Si", 0.5, 0.8328, 0.5698], ["Si", 0.5001, 0.3325, 0.5692], ["Si", 0.6676, 0.6669, 0.5698], ["Si", 0.8336, 0.9996, 0.5701], ["Si", 0.6669, 0.1659, 0.5695], ["Si", 0.834, 0.5004, 0.5695], ["Si", 0.0007, 0.8336, 0.5703], ["Si", 0.0001, 0.3329, 0.5696], ["C", 0.1667, 0.5, 0.5553], ["C", 0.3333, 0.8333, 0.5553], ["C", 0.1667, 1.0, 0.5553], ["C", 0.3333, 0.3333, 0.5553], ["C", 0.5, 0.6667, 0.5553], ["C", 0.5, 0.1667, 0.5553], ["C", 0.6667, 0.5, 0.5553], ["C", 0.8333, 0.8333, 0.5553], ["C", 0.6667, 1.0, 0.5553], ["C", 0.8333, 0.3333, 0.5553], ["C", 0.0, 0.6667, 0.5553], ["C", 0.0, 0.1667, 0.5553], ["Si", 0.1667, 0.5, 0.512], ["Si", 0.3333, 0.8333, 0.512], ["Si", 0.1667, 1.0, 0.512], ["Si", 0.3333, 0.3333, 0.512], ["Si", 0.5, 0.6667, 0.512], ["Si", 0.5, 0.1667, 0.512], ["Si", 0.6667, 0.5, 0.512], ["Si", 0.8333, 0.8333, 0.512], ["Si", 0.6667, 1.0, 0.512], ["Si", 0.8333, 0.3333, 0.512], ["Si", 0.0, 0.6667, 0.512], ["Si", 0.0, 0.1667, 0.512], ["C", 0.1667, 0.6667, 0.4975], ["C", 0.3333, 0.0, 0.4975], ["C", 0.1667, 0.1667, 0.4975], ["C", 0.3333, 0.5, 0.4975], ["C", 0.5, 0.8333, 0.4975], ["C", 0.5, 0.3333, 0.4975], ["C", 0.6667, 0.6667, 0.4975], ["C", 0.8333, 0.0, 0.4975], ["C", 0.6667, 0.1667, 0.4975], ["C", 0.8333, 0.5, 0.4975], ["C", 0.0, 0.8333, 0.4975], ["C", 0.0, 0.3333, 0.4975], ["Si", 0.1667, 0.6667, 0.4543], ["Si", 0.3333, 0.0, 0.4543], ["Si", 0.1667, 0.1667, 0.4543], ["Si", 0.3333, 0.5, 0.4543], ["Si", 0.5, 0.8333, 0.4543], ["Si", 0.5, 0.3333, 0.4543], ["Si", 0.6667, 0.6667, 0.4543], ["Si", 0.8333, 0.0, 0.4543], ["Si", 0.6667, 0.1667, 0.4543], ["Si", 0.8333, 0.5, 0.4543], ["Si", 0.0, 0.8333, 0.4543], ["Si", 0.0, 0.3333, 0.4543], ["C", 1.0, 0.5, 0.4401], ["C", 0.1667, 0.8333, 0.4401], ["C", 0.0, 0.0, 0.4401], ["C", 0.1667, 0.3333, 0.4401], ["C", 0.3333, 0.6667, 0.4401], ["C", 0.3333, 0.1667, 0.4401], ["C", 0.5, 0.5, 0.4401], ["C", 0.6667, 0.8333, 0.4401], ["C", 0.5, 1.0, 0.4401], ["C", 0.6667, 0.3333, 0.4401], ["C", 0.8333, 0.6667, 0.4401], ["C", 0.8333, 0.1667, 0.4401], ["Si", 1.0, 0.5, 0.3967], ["Si", 0.1667, 0.8333, 0.3967], ["Si", 0.0, 0.0, 0.3967], ["Si", 0.1667, 0.3333, 0.3967], ["Si", 0.3333, 0.6667, 0.3967], ["Si", 0.3333, 0.1667, 0.3967], ["Si", 0.5, 0.5, 0.3967], ["Si", 0.6667, 0.8333, 0.3967], ["Si", 0.5, 1.0, 0.3967], ["Si", 0.6667, 0.3333, 0.3967], ["Si", 0.8333, 0.6667, 0.3967], ["Si", 0.8333, 0.1667, 0.3967], ["C", 0.1667, 0.6667, 0.3823], ["C", 0.3333, 0.0, 0.3823], ["C", 0.1667, 0.1667, 0.3823], ["C", 0.3333, 0.5, 0.3823], ["C", 0.5, 0.8333, 0.3823], ["C", 0.5, 0.3333, 0.3823], ["C", 0.6667, 0.6667, 0.3823], ["C", 0.8333, 0.0, 0.3823], ["C", 0.6667, 0.1667, 0.3823], ["C", 0.8333, 0.5, 0.3823], ["C", 0.0, 0.8333, 0.3823], ["C", 0.0, 0.3333, 0.3823], ["H", 0.1667, 0.6667, 0.3578], ["H", 0.3333, 0.0, 0.3578], ["H", 0.1667, 0.1667, 0.3578], ["H", 0.3333, 0.5, 0.3578], ["H", 0.5, 0.8333, 0.3578], ["H", 0.5, 0.3333, 0.3578], ["H", 0.6667, 0.6667, 0.3578], ["H", 0.8333, 0.0, 0.3578], ["H", 0.6667, 0.1667, 0.3578], ["H", 0.8333, 0.5, 0.3578], ["H", 0.0, 0.8333, 0.3578], ["H", 0.0, 0.3333, 0.3578], ["Si", 0.9958, 0.5033, 0.9996], ["Si", 0.1622, 0.8326, 0.9995], ["Si", 0.9986, 0.0008, 0.9999], ["Si", 0.1622, 0.3328, 0.0005], ["Si", 0.3299, 0.6677, 0.9994], ["Si", 0.3297, 0.1685, 0.001], ["Si", 0.497, 0.499, 0.0009], ["Si", 0.663, 0.8355, 0.9999], ["Si", 0.4976, 0.0047, 0.9989], ["Si", 0.6655, 0.3368, 0.0007], ["Si", 0.8286, 0.6677, 0.0002], ["Si", 0.8313, 0.1662, 0.9992], ["C", 0.1647, 0.6682, 0.0144], ["C", 0.3295, 0.0003, 0.0138], ["C", 0.1637, 0.168, 0.0146], ["C", 0.3297, 0.4999, 0.014], ["C", 0.4971, 0.8362, 0.0137], ["C", 0.4979, 0.334, 0.0151], ["C", 0.6631, 0.6687, 0.0142], ["C", 0.831, 1.0, 0.0139], ["C", 0.6661, 0.1685, 0.0137], ["C", 0.8304, 0.5023, 0.0147], ["C", 0.9975, 0.834, 0.0139], ["C", 0.9962, 0.3341, 0.0137], ["Si", 0.1665, 0.667, 0.0574], ["Si", 0.3326, 0.9995, 0.0573], ["Si", 0.1662, 0.167, 0.0578], ["Si", 0.3324, 0.4998, 0.0575], ["Si", 0.4992, 0.8339, 0.0572], ["Si", 0.4997, 0.3335, 0.0579], ["Si", 0.6662, 0.6672, 0.0575], ["Si", 0.8327, 0.9997, 0.0574], ["Si", 0.6667, 0.1667, 0.0573], ["Si", 0.833, 0.5003, 0.0576], ["Si", 0.9997, 0.8334, 0.0574], ["Si", 0.999, 0.3333, 0.0573], ["C", 0.1667, 0.5, 0.0719], ["C", 0.3333, 0.8333, 0.0719], ["C", 0.1667, 1.0, 0.0719], ["C", 0.3333, 0.3333, 0.0719], ["C", 0.5, 0.6667, 0.0719], ["C", 0.5, 0.1667, 0.0719], ["C", 0.6667, 0.5, 0.0719], ["C", 0.8333, 0.8333, 0.0719], ["C", 0.6667, 1.0, 0.0719], ["C", 0.8333, 0.3333, 0.0719], ["C", 0.0, 0.6667, 0.0719], ["C", 0.0, 0.1667, 0.0719], ["Si", 0.1667, 0.5, 0.1153], ["Si", 0.3333, 0.8333, 0.1153], ["Si", 0.1667, 1.0, 0.1153], ["Si", 0.3333, 0.3333, 0.1153], ["Si", 0.5, 0.6667, 0.1153], ["Si", 0.5, 0.1667, 0.1153], ["Si", 0.6667, 0.5, 0.1153], ["Si", 0.8333, 0.8333, 0.1153], ["Si", 0.6667, 1.0, 0.1153], ["Si", 0.8333, 0.3333, 0.1153], ["Si", 0.0, 0.6667, 0.1153], ["Si", 0.0, 0.1667, 0.1153], ["C", 0.1667, 0.6667, 0.1297], ["C", 0.3333, 0.0, 0.1297], ["C", 0.1667, 0.1667, 0.1297], ["C", 0.3333, 0.5, 0.1297], ["C", 0.5, 0.8333, 0.1297], ["C", 0.5, 0.3333, 0.1297], ["C", 0.6667, 0.6667, 0.1297], ["C", 0.8333, 0.0, 0.1297], ["C", 0.6667, 0.1667, 0.1297], ["C", 0.8333, 0.5, 0.1297], ["C", 0.0, 0.8333, 0.1297], ["C", 0.0, 0.3333, 0.1297], ["Si", 0.1667, 0.6667, 0.1729], ["Si", 0.3333, 0.0, 0.1729], ["Si", 0.1667, 0.1667, 0.1729], ["Si", 0.3333, 0.5, 0.1729], ["Si", 0.5, 0.8333, 0.1729], ["Si", 0.5, 0.3333, 0.1729], ["Si", 0.6667, 0.6667, 0.1729], ["Si", 0.8333, 0.0, 0.1729], ["Si", 0.6667, 0.1667, 0.1729], ["Si", 0.8333, 0.5, 0.1729], ["Si", 0.0, 0.8333, 0.1729], ["Si", 0.0, 0.3333, 0.1729], ["C", 1.0, 0.5, 0.1872], ["C", 0.1667, 0.8333, 0.1872], ["C", 0.0, 0.0, 0.1872], ["C", 0.1667, 0.3333, 0.1872], ["C", 0.3333, 0.6667, 0.1872], ["C", 0.3333, 0.1667, 0.1872], ["C", 0.5, 0.5, 0.1872], ["C", 0.6667, 0.8333, 0.1872], ["C", 0.5, 1.0, 0.1872], ["C", 0.6667, 0.3333, 0.1872], ["C", 0.8333, 0.6667, 0.1872], ["C", 0.8333, 0.1667, 0.1872], ["Si", 1.0, 0.5, 0.2305], ["Si", 0.1667, 0.8333, 0.2305], ["Si", 0.0, 0.0, 0.2305], ["Si", 0.1667, 0.3333, 0.2305], ["Si", 0.3333, 0.6667, 0.2305], ["Si", 0.3333, 0.1667, 0.2305], ["Si", 0.5, 0.5, 0.2305], ["Si", 0.6667, 0.8333, 0.2305], ["Si", 0.5, 1.0, 0.2305], ["Si", 0.6667, 0.3333, 0.2305], ["Si", 0.8333, 0.6667, 0.2305], ["Si", 0.8333, 0.1667, 0.2305], ["C", 0.1667, 0.6667, 0.2449], ["C", 0.3333, 0.0, 0.2449], ["C", 0.1667, 0.1667, 0.2449], ["C", 0.3333, 0.5, 0.2449], ["C", 0.5, 0.8333, 0.2449], ["C", 0.5, 0.3333, 0.2449], ["C", 0.6667, 0.6667, 0.2449], ["C", 0.8333, 0.0, 0.2449], ["C", 0.6667, 0.1667, 0.2449], ["C", 0.8333, 0.5, 0.2449], ["C", 0.0, 0.8333, 0.2449], ["C", 0.0, 0.3333, 0.2449], ["H", 0.1667, 0.6667, 0.2694], ["H", 0.3333, 0.0, 0.2694], ["H", 0.1667, 0.1667, 0.2694], ["H", 0.3333, 0.5, 0.2694], ["H", 0.5, 0.8333, 0.2694], ["H", 0.5, 0.3333, 0.2694], ["H", 0.6667, 0.6667, 0.2694], ["H", 0.8333, 0.0, 0.2694], ["H", 0.6667, 0.1667, 0.2694], ["H", 0.8333, 0.5, 0.2694], ["H", 0.0, 0.8333, 0.2694], ["H", 0.0, 0.3333, 0.2694], ["N", 0.3594, 0.5778, 0.7384], ["N", 0.8318, 0.008, 0.9072], ["Hf", 0.811, 0.8457, 0.8091], ["Hf", 0.3328, 0.951, 0.7008], ["N", 0.7667, 0.4685, 0.79], ["Hf", 0.8422, 0.335, 0.8807], ["O", 0.148, 0.3296, 0.9618], ["Hf", 0.6113, 0.4712, 0.8186], ["O", 0.4149, 0.3933, 0.7895], ["O", 0.4106, 0.7651, 0.7848], ["O", 0.9996, 0.3323, 0.907], ["Hf", 0.5712, 0.7944, 0.7506], ["N", 0.6866, 0.4268, 0.7302], ["O", 0.0031, 0.4987, 0.6645], ["O", 0.8793, 0.2458, 0.7836], ["N", 0.9989, 0.515, 0.9606], ["O", 0.3461, 0.1679, 0.6656], ["N", 0.1842, 0.448, 0.7852], ["N", 0.4963, 0.0159, 0.9587], ["Hf", 0.308, 0.8661, 0.8089], ["O", 0.5883, 0.1273, 0.7852], ["N", 0.4896, 0.8325, 0.9079], ["N", 0.9891, 0.4905, 0.8438], ["O", 0.6358, 0.6833, 0.8984], ["O", 0.3325, 0.0045, 0.9023], ["Hf", 0.9906, 0.3316, 0.6933], ["O", 0.4699, 0.5204, 0.8466], ["Hf", 0.1896, 0.6119, 0.7537], ["Hf", 0.6689, 0.0132, 0.9298], ["Hf", 0.5028, 0.6528, 0.9365], ["O", 0.3148, 0.1606, 0.8524], ["N", 0.6784, 0.8613, 0.8446], ["N", 0.8517, 0.6727, 0.6674], ["Hf", 0.9093, 0.1157, 0.7534], ["O", 0.646, 0.175, 0.9033], ["O", 0.1948, 0.7846, 0.7282], ["O", 0.9898, 0.832, 0.9021], ["Hf", 0.0161, 0.6662, 0.6927], ["Hf", 0.0192, 0.3365, 0.8215], ["O", 0.6497, 0.8355, 0.9614], ["O", 0.7268, 0.9534, 0.7834], ["O", 0.1579, 0.8247, 0.9612], ["Hf", 0.4902, 0.1576, 0.8682], ["O", 0.5342, 0.1434, 0.7132], ["Hf", 0.8245, 0.8222, 0.691], ["Hf", 0.4949, 0.2102, 0.9375], ["O", 0.7705, 0.9622, 0.7235], ["N", 0.8316, 0.196, 0.8456], ["Hf", 0.0102, 0.1445, 0.9312], ["Hf", 0.9464, 0.6274, 0.8138], ["Hf", 0.3119, 0.34, 0.8771], ["Hf", 0.8233, 0.8507, 0.8816], ["Hf", 0.3924, 0.5709, 0.8051], ["O", 0.3492, 0.6518, 0.6657], ["Hf", 0.1468, 0.9753, 0.8721], ["Hf", 0.5474, 0.3284, 0.6957], ["Hf", 0.7199, 0.2927, 0.7601], ["O", 0.4848, 0.9983, 0.8409], ["Hf", 0.1612, 0.6462, 0.8655], ["N", 0.0847, 0.2434, 0.7255], ["Hf", 0.4488, 0.5847, 0.6949], ["O", 0.3341, 0.1754, 0.9636], ["O", 0.4994, 0.9961, 0.6644], ["N", 0.6379, 0.6814, 0.7209], ["O", 0.3785, 0.3645, 0.7117], ["O", 0.6387, 0.3357, 0.8484], ["O", 0.8267, 0.6679, 0.9628], ["N", 0.3304, 0.6655, 0.9593], ["N", 0.1565, 0.8111, 0.8467], ["O", 0.005, 0.0222, 0.7751], ["O", 0.3319, 0.6736, 0.8413], ["Hf", 0.5075, 0.7255, 0.8696], ["O", 0.9737, 0.9451, 0.8466], ["O", 0.6717, 0.3337, 0.6628], ["O", 0.488, 0.8774, 0.7201], ["O", 0.7867, 0.658, 0.8363], ["O", 0.1749, 0.3437, 0.8469], ["O", 0.9288, 0.758, 0.7253], ["O", 0.0284, 0.505, 0.7232], ["O", 0.8629, 0.5141, 0.9005], ["O", 0.8309, 0.151, 0.961], ["O", 0.4695, 0.3048, 0.9], ["O", 0.1581, 0.3325, 0.6658], ["O", 0.1565, 0.6692, 0.9109], ["Hf", 0.3316, 0.8521, 0.9332], ["Hf", 0.6636, 0.0543, 0.6968], ["N", 0.6204, 0.6624, 0.7873], ["O", 0.6636, 0.8276, 0.6654], ["O", 0.1552, 0.1599, 0.8994], ["N", 0.1783, 0.8264, 0.6681], ["Hf", 0.7438, 0.6136, 0.7518], ["Hf", 0.1436, 0.4911, 0.937], ["Hf", 0.958, 0.6563, 0.9333], ["O", 0.6567, 0.3368, 0.9632], ["O", 0.0059, 0.0129, 0.9628], ["O", 0.4973, 0.504, 0.9633], ["N", 0.8321, 0.1718, 0.6671], ["N", 0.2197, 0.0436, 0.7229], ["Hf", 0.6766, 0.0576, 0.8183], ["O", 0.2729, 0.0023, 0.788], ["O", 0.5128, 0.4842, 0.6638], ["O", 0.3331, 0.5133, 0.9042], ["Hf", 0.1117, 0.9054, 0.7587], ["Hf", 0.2787, 0.3646, 0.7525], ["Hf", 0.1729, 0.1548, 0.6923], ["N", 0.1254, 0.7064, 0.7866], ["N", 0.9983, 0.9999, 0.6691], ["O", 0.913, 0.7617, 0.7836], ["O", 0.8111, 0.2222, 0.7258]]}, "definitions": "The barrier for holes is the channel's valence edge less the insulator's, and that for electrons is the insulator's conduction edge less the channel's. By our own rule, the glass's valence edge passes over one filled level for every 20 anions, which in oxides usually puts it 0.2 to 0.7 eV under the highest, and with nitrogen can put it further. Its conduction edge passes over up to as many empty levels that are spread over fewer than ten atoms.", "run_times": ["r²SCAN and HSE06 on the channel's crystal (8 atoms): 8 s on 16 vCPUs (Intel Xeon).", "melt, quench and vibrations of the glass with PET-MAD, 6 runs (104 atoms): 945 to 2,884 s each on 4 vCPUs (AMD EPYC, Intel Xeon).", "r²SCAN relaxation of the glass in the DFT code, 6 runs (104 atoms): 218 to 362 s each on 16 vCPUs (AMD EPYC, Intel Xeon).", "levels of the glass in the DFT code, once with HSE06 and twice with dielectric-dependent PBE0, 6 runs (104 atoms): 527 to 971 s each on 16 vCPUs (AMD EPYC, Intel Xeon).", "melt and quench of the insulator on the channel with PET-MAD, 10 runs (277 atoms): 657 to 1,620 s each on 16 vCPUs (AMD EPYC, Intel Xeon).", "r²SCAN relaxation of the stack in the DFT code, 10 runs (373 atoms): 252 to 827 s each on 16 vCPUs (AMD EPYC, Intel Xeon)."]}